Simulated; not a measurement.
{"step": "NbCp(CO)2* → NbCp(CO)* + CO*", "abbreviations": {"Cp": "cyclopentadienyl, C5H5"}, "face": "NbSi₂(10-12)", "about": "Part of a network of reactions for the thermal atomic layer deposition of NbSi2 on itself. The slab was cut from the crystal at rev-vdW-DF2's lattice (a = 4.810, c = 6.607 Å), and is 7.6 Å thick, with its lowest 52% of atoms held and Si outermost. In rev-vdW-DF2 it had the lowest surface energy, by only 1 to 3%, of 24 endings of 6 low-index faces that aren't polar, each in its smallest cell, at chemical potentials midway between those of the film's equilibria with its two neighbouring solids. In rev-vdW-DF2's tests of this slab with Cl, CO and an adatom, a finer k-mesh than the energies' moved an energy of adsorption by up to 0.006 eV (0.5%), a wider cell (where the site was the same) by 0.01 eV (1.0%), and more held layers by 0.03 eV (2.5%), where the percentages are of those energies' mean size.", "method": "Plane-wave PAW DFT in our DFT code. rev-vdW-DF2 made the structures and vibrations, from starts that learned potentials proposed, and r²SCAN+rVV10, optB88-vdW and RPBE are single points on those structures. optB88-vdW is close kin to rev-vdW-DF2, so their agreement shows little, and RPBE has no dispersion, so it binds large fragments too weakly. A star marks what is adsorbed. Each fragment is alone in its cell on a clean face, where a film that grows is crowded and rough. Energies are electronic, with no zero-point energy unless they say so. The slab is Nb36Si80, with its lowest 60 atoms held, in a cell of 2.05 nm² by 25 Å, with a dipole correction. Its k-mesh is 2×2 shifted for structures and 2×2 shifted for energies, which are extrapolated from a Gaussian smearing of 0.2 eV. Each energy had a search for lower electronic states. rev-vdW-DF2's also tested for a magnet, and the other methods have spin only where it found one. Wavenumbers are with the slab held still, so by the reduced mass the stretch of a bond to one of its atoms is too low, by up to about half where that atom is much the lighter. Reactants and products are each at their lowest found, and apart, from runs that aren't among those timed here. Atoms count as bonded within 1.22 times the sum of their covalent radii plus 0.1 Å, and hollows of different stacking aren't told apart.", "search": "The learned potential PET-MAD began 18 scans and 40 guesses with the bonds half made, and refined the lowest, which it also tried at 24 other places. Another learned potential climbed from 32 copies of the lowest tops. DFT tried 4 of the lowest paths, and a lower one may exist. Moves between sites and conformers are taken to be faster than the step. One calculator jumped between all these structures, which is the likely cause of any warning on its trajectory's energy.", "known_errors": ["Against 15 barriers of small molecules on Ru, Rh, Ir and NiAl, derived from measurements (three are those of functionals that match molecular beams, one of them RPBE), the mean absolute error was 0.41 eV (46% of the mean size) in rev-vdW-DF2, 0.50 (55%) in r²SCAN+rVV10, 0.35 (39%) in optB88-vdW and 0.16 (18%) in RPBE. On average rev-vdW-DF2 put the 7 from the gas 0.56 eV (77%) too low, the 5 splittings on the surface 0.29 eV (31%) too low and the 3 recombinations 0.28 eV (22%) too high. In rev-vdW-DF2, 29 differences between them of over 0.2 eV (0.87 on average) were 58% off, and 86% had the right sign. So rev-vdW-DF2 missed our pass mark (0.2 eV and 25%, with differences under 50% off and 85% right in sign). RPBE met it. Trends between faces are barely tested. No measured case had a halogen, a precursor or a large ligand, or was on Mo or a silicide.", "In all 26 whole reactions that were checked against tabulated enthalpies (of metal halides, carbonyls and RuO₄), all four methods put the way from the gaseous precursor to the film too far uphill, by a mean 1.6 to 1.9 eV a molecule (47% to 57% of the mean size). Their spread doesn't show this error, and how it's shared among the steps is unknown.", "A random 162 steps were searched again on PET-MAD alone, about three times as hard and from another seed. In rev-vdW-DF2 its top was over 0.1 eV lower (about 14% of a typical barrier) in 24, and that much higher in 11. Only 10 of the lower ones were converged saddles that lead to the products, and those were at most 0.5 eV lower.", "As a test of the program alone, VASP made r²SCAN+rVV10 single points on the same structures for 1099 steps of smaller fragments without spin. Its barriers differed from our DFT code's by a mean 0.004 eV (0.6% of their mean size), and by at most 0.03."], "outcome": "The top is a saddle that was converged on DFT's forces, with a negative curvature along its mode. DFT relaxations from its two sides gave the structures before and after it. Those could stop at 0.05 eV/Å, so either may be a shelf and no true minimum.", "top_above_the_reactants_eV": {"rev-vdW-DF2": 0.34, "r²SCAN+rVV10": 0.44, "optB88-vdW": 0.43, "RPBE": 0.51, "range": "0.17 eV, 40% of their mean size (0.10 eV without RPBE)"}, "reaction_energy_eV": {"rev-vdW-DF2": -0.51, "r²SCAN+rVV10": -0.44, "optB88-vdW": -0.52, "RPBE": -0.46, "range": "0.08 eV, 17% of their mean size (0.08 eV without RPBE)", "signs": "agree"}, "rates": {"about": "By transition-state theory, at kT/h over the highest in free energy of the top and the two sides, with no tunnelling, diffusion or count of equivalent paths. Where two fragments meet, a constant is per site, and is to be multiplied by both coverages. The adsorbate's atoms vibrate harmonically on a rigid slab, with imaginary modes and those under 50 cm⁻¹ raised to that, which understates the entropy of what is loosely bound.", "°C": [200, 300, 400], "forward": {"rev-vdW-DF2_zero_point_change_to_the_top_eV": -0.02, "rev-vdW-DF2_prefactor_over_the_top_at_300_°C_per_s": "4.0e+12", "log10_rate_constant_per_s": {"rev-vdW-DF2": [9.1, 9.8, 10.2], "r²SCAN+rVV10": [8.1, 8.9, 9.5], "optB88-vdW": [8.1, 9.0, 9.5], "RPBE": [7.4, 8.3, 9.0], "range": [1.7, 1.5, 1.2], "range_without_RPBE": [1.0, 0.9, 0.7]}}, "backward": {"rev-vdW-DF2_zero_point_change_to_the_top_eV": -0.02, "rev-vdW-DF2_prefactor_over_the_top_at_300_°C_per_s": "4.9e+11", "log10_rate_constant_per_s": {"rev-vdW-DF2": [2.9, 4.4, 5.5], "r²SCAN+rVV10": [2.6, 4.2, 5.3], "optB88-vdW": [1.8, 3.5, 4.8], "RPBE": [1.6, 3.4, 4.6], "range": [1.3, 1.0, 0.9], "range_without_RPBE": [1.1, 0.9, 0.7]}}}, "in_rev-vdW-DF2": {"apart": {"NbCp(CO)2*": "Nb to 2 Nb and 1 Si; C to 1 Nb and 1 Si; O to 1 Si; C to 1 Nb and 2 Si", "NbCp(CO)*": "Nb to 2 Nb and 3 Si; C to 2 Nb and 1 Si; O to 1 Nb", "CO*": "C to 1 Nb"}, "along_the_path": {"before": {"eV_against_the_top_on_the_structures_mesh": -0.22, "parting_Nb1–C12_Å": 2.12, "bonded": "Nb to 3 Nb and 3 Si; C to 2 Nb and 1 Si (×2); O to 1 Si; O to 1 Nb"}, "top": {"eV_against_the_top_on_the_structures_mesh": 0.0, "parting_Nb1–C12_Å": 2.37, "bonded": "Nb to 3 Nb and 3 Si; C to 1 Nb and 1 Si; O to 1 Si; C to 2 Nb and 1 Si; O to 1 Nb"}, "after": {"eV_against_the_top_on_the_structures_mesh": -0.53, "parting_Nb1–C12_Å": 3.44, "bonded": "Nb to 3 Nb and 3 Si; C to 1 Nb; C to 2 Nb and 1 Si; O to 1 Nb"}}, "at_the_top": {"bonds_to_the_slab_Å": {"Nb1–Si(s)": [2.54, 2.63, 2.99], "Nb1–Nb(s)": [3.2, 3.23, 3.38], "C12–Si(s)": [2.12], "C12–Nb(s)": [2.14], "O13–Si(s)": [2.18], "C14–Si(s)": [1.99], "C14–Nb(s)": [2.18, 2.27], "O15–Nb(s)": [2.23]}, "own_bonds_Å": {"Nb1–C2": 2.4, "Nb1–C4": 2.4, "C2–C4": 1.42, "Nb1–C6": 2.42, "C4–C6": 1.43, "Nb1–C8": 2.43, "C6–C8": 1.42, "Nb1–C10": 2.42, "C2–C10": 1.42, "C8–C10": 1.43, "Nb1–C12": 2.37, "C12–O13": 1.25, "Nb1–C14": 2.34, "Nb1–O15": 2.18, "C14–O15": 1.34}, "bader_charge_e": -1.57, "bader_charges_e": {"Nb1": 1.41, "C2": -0.11, "C4": -0.15, "C6": -0.14, "C8": -0.14, "C10": -0.12, "C12": 0.04, "O13": -1.14, "C14": -0.54, "O15": -1.07}, "work_function_eV": {"clean": 4.98, "with_it": 4.53}, "d_band_centre_of_the_bonded_atoms_when_clean_eV": 0.61, "largest_move_of_a_slab_atom_Å": 1.13, "wavenumbers_cm-1": "147i 63 77 100 126 151 174 190 279 309 314 319 327 345 382 390 426 441 509 591 596 806 820 821 828 829 893 910 997 1003 1051 1053 1110 1138 1245 1351 1355 1394 1412 1419 3128 3139 3148 3153 3165", "structure_Å": "Nb1 0.00 0.00 1.01; C2 -0.03 0.64 3.33; H3 0.41 1.60 3.57; C4 -1.37 0.41 2.93; H5 -2.17 1.15 2.89; C6 -1.51 -0.98 2.63; H7 -2.42 -1.48 2.31; C8 -0.25 -1.60 2.83; H9 -0.03 -2.66 2.74; C10 0.67 -0.59 3.27; H11 1.72 -0.74 3.51; C12 2.35 0.31 1.11; O13 2.86 1.04 1.99; C14 -0.69 2.01 0.03; O15 0.33 2.15 0.88; Si(s) 0.38 -0.48 -1.92; Nb(s) 1.26 2.00 -1.15; Nb(s) -1.97 -1.62 -1.20; Nb(s) 2.62 -0.86 -0.66; Si(s) -2.23 0.75 -0.16; Si(s) 0.31 -2.28 -0.06; Si(s) 3.65 1.58 0.03; Nb(s) -1.78 3.10 -1.52"}}, "notes": ["Whatever has over nine atoms other than H is in a wider cell than the rest. Each energy is taken against its own cell's clean slab."], "doubts": ["Some of these results are doubtful; see the notes after them."], "notes_on_the_results": {"doubts": ["NbCp(CO)* moves an atom of the slab by 1.0 Å, so it doesn't simply lie on the face as that was cut.", "The top moves an atom of the slab by 1.13 Å, so it doesn't simply lie on the face as that was cut."]}, "run_times": ["a search for a fragment's poses with the learned potential PET-MAD (131 atoms): 1,388 s on 16 vCPUs (AMD EPYC).", "a search for a step's saddles with the learned potential PET-MAD (131 atoms): 3,270 s on 16 vCPUs (Intel Xeon).", "rev-vdW-DF2 search for a saddle and its ends in our DFT code, with the learned potential PET-MAD choosing the steps, 2 runs (131 atoms): 752 to 2,420 s each on 16 vCPUs (AMD EPYC, Intel Xeon).", "rev-vdW-DF2 relaxation of a slab in our DFT code (116 atoms): 73 s on 16 vCPUs (AMD EPYC).", "rev-vdW-DF2 single point on a slab in our DFT code, with a search for lower electronic states, 3 runs (116 to 131 atoms): 48 to 982 s each on 16 vCPUs (AMD EPYC, Intel Xeon).", "r²SCAN+rVV10 single point on a slab in our DFT code, with a search for lower electronic states, 2 runs (116 to 131 atoms): 156 to 200 s each on 16 vCPUs (AMD EPYC).", "optB88-vdW single point on a slab in our DFT code, with a search for lower electronic states, 2 runs (116 to 131 atoms): 54 to 130 s each on 16 vCPUs (AMD EPYC, Intel Xeon).", "RPBE single point on a slab in our DFT code, with a search for lower electronic states, 2 runs (116 to 131 atoms): 42 to 54 s each on 16 vCPUs (AMD EPYC).", "searches for saddles and their ends with a learned potential, and not DFT (131 atoms): 72 s on one shared H100.", "rev-vdW-DF2 force constants of an adsorbate by finite differences in our DFT code, 3 runs (131 atoms): 623 to 1,144 s each on 16 vCPUs (AMD EPYC, Intel Xeon)."]}